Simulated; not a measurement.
{"formula": "LiScSe2", "space_group": "R-3m", "property": "band gap", "method": {"name": "HSE06, without phonons or spin–orbit coupling, but for the values that name the coupling", "program": "our DFT code", "known_error": "In our tests on 150 semiconductors to which it gave 1 to 4 eV, HSE06 missed the measured gap by 0.3 eV on average, and was up to about 1 eV too narrow in ionic ones."}, "notes": ["The change that spin–orbit coupling makes to the gap is from HSE06 made self-consistent with it.", "In our tests on 16 gaps under 4 eV, HSE06 with the coupling was 0.2 eV narrower than measured on average, and it can be 1 eV narrower in an ionic crystal.", "Coordinates of k are in the reciprocal axes of the conventional cell."], "structure": {"cell": {"a": 3.859, "c": 19.197}, "sites": [["Li", "3a", 0, 0, 0], ["Sc", "3b", 0, 0, 0.5], ["Se", "6c", 0, 0, 0.247]], "relaxed_in": "r²SCAN", "starting_structure": "a calculated one, made by putting other elements into a structure from the Materials Project or the Crystallography Open Database and relaxing it with the learned potential PET-OMat"}, "values": {"band_gap_eV": 2.0, "gap_type": "indirect", "valence_top_at": "Γ", "conduction_bottom_at": "zone-boundary point k = (0, 0.5, 1)", "least_direct_gap_eV": 3.0, "least_direct_gap_at": "Γ", "band_gap_with_spin_orbit_eV": 1.85, "least_direct_gap_with_spin_orbit_eV": 2.84}, "ground_state": {"method": "r²SCAN", "program": "our DFT code", "energy_above_hull_meV_per_atom": 0, "band_gap_eV": 1.48, "magnetic_order": "none"}, "notes_on_the_results": {"notes": ["The remaining notes are on the crystal's structure and ground state.", "An estimate puts this formula's other structure higher. It rests on a stored DFT result in VASP's r²SCAN+rVV10, shifted by a fit to the scale of our DFT code's r²SCAN. Only the shift depends on a structure that a learned potential relaxed."]}, "run_times": {"this_property": ["Our DFT code, HSE06 single point with band energies (4 atoms, 196 k-points, bands at 2 k-points): 12 s on 16 vCPUs (AMD EPYC).", "Our DFT code, r²SCAN+SOC single point with band energies (4 atoms, 75 k-points, with a search for the band edges over many further k-points): 7 s on 4 vCPUs (AMD EPYC).", "Our DFT code, HSE06+SOC single point with band energies (4 atoms, 196 k-points, bands at 1 k-point): 33 s on 16 vCPUs (AMD EPYC).", "Together these used 12 vCPU-minutes."]}}